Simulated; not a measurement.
{"material": "amorphous Al₀.₆Hf₀.₄O₁.₇ on SiGe", "family": "amorphous insulators on silicon, germanium and other cubic channels", "design": {"channel": "SiGe", "host": "Al", "guest": "Hf", "share": 0.4, "nitrogen": 0}, "what": "one periodic stack of amorphous Al₀.₆Hf₀.₄O₁.₇ and SiGe(001), with two interfaces", "formula": "Al30Hf20Ge44O101Si44", "method": "A stack is periodic, with two abrupt interfaces on SiGe(001), and has no native oxide, interlayer, hydrogen or fixed charge. The insulator has just enough extra anions to take the electrons of the faces' cut bonds. The channel is an unstrained, ordered cell of eight atoms, and not a random alloy. The insulator was melted and quenched between the faces by the learned potential PET-MAD, with every mass set to 25 u, under restraints that keep the channel whole, its back bonds free of anions, the anions apart and the film unpolarised. Then r²SCAN relaxed it for up to about eight steps at one k-point, with the channel's inner planes held, and lined up the two sides by the potentials at their atoms. The insulator's edges are medians over 6 cells of the glass alone, which PET-MAD quenched and r²SCAN relaxed. They are from PBE0 with 1/ε∞ of exact exchange, in one snapshot of PET-MAD's zero-point and 300 K vibrations. The channel's edges are HSE06's at r²SCAN's lattice, with the valence edge raised as spin–orbit coupling raises r²SCAN's. The code is our DFT code, but for the channel's lattice and spin–orbit shift and the glass's ε∞, which are VASP's.", "check_against_measurements": {"summary": "This method failed its check, against internal photoemission from one group on 12 channels and photoemission from seven groups on silicon. Between channels, a change in the insulator's conduction edge over the channel's valence edge was 0.68 eV off (root mean square), where 0.5 was allowed and predicting no change gives 0.70. A change of insulator was 0.69 eV off for electrons, against 0.64, and 0.87 for holes, against 0.92. Without silica, both were about twice as far off as predicting no change. Against internal photoemission, the conduction edges of insulators other than silica lay 0.5 eV too low on silicon, on average, and 0.5 eV too high on germanium. Barriers for holes were 0.7 eV too high on average, and Al₂O₃'s and HfO₂'s on silicon 0.9 to 2.3 eV too high. Nine of the alloy channels weren't compared, SiGe among them. The channel's gap, which the barrier for electrons subtracts, is unchecked, as are the density, the permittivity and the bonds.", "properties": {}}, "caveats": ["The potential feels no long-range field, and it sets where the ions near the interface end up, and so the interface's dipole. Melting eight pairs again in r²SCAN moved their mean barriers by up to 0.7 eV, and the standard errors leave that out.", "A stack has a gap if r²SCAN gives it over 0.3 eV at its one k-point. The others are averaged in, and the mean is unsound if they are the majority.", "By our own rule, a cell is partly crystallised if its cations' strongest Bragg peak is over half a perfect crystal's. Glassy ones have 0.15 to 0.4 of it, and some lie between.", "The hybrid's gaps of these glasses can miss those of real films by about 2 eV either way. Silica's is 9.9 eV against a measured 8.9 (Afanas'ev and Stesmans, 2000)."], "this_stack": {"electron_barrier_ev": 2.363, "hole_barrier_ev": 3.568, "r2scan_gap_at_one_k_point_ev": 1.035}, "mean_of_all_stacks": {"electron_barrier_ev": 2.112, "hole_barrier_ev": 3.82, "percent_with_a_gap": 100.0}, "partly_crystallised": false, "strongest_bragg_peak_of_the_cations": 0.212, "mean_atom_of_the_channel_faces": {"bonds_to_insulator_anions": 2.0, "bonds_to_insulator_cations": 0.0, "bonds_along_the_face": 0.0, "share_with_under_four_bonds": 0.0}, "largest_force_left_ev_angstrom": 0.088, "quench_ps": 13.8, "structure_from_learned_potential": {"lattice_angstrom": [[11.106, 0.0, 0.0], [0.0, 11.106, 0.0], [0.0, 0.0, 32.245]], "sites_fractional": [["Si", 0.0154, 0.0129, 0.4304], ["Ge", 0.231, 0.2181, 0.4332], ["Si", 0.0397, 0.5146, 0.4273], ["Ge", 0.2407, 0.7264, 0.4223], ["Si", 0.5466, 0.0112, 0.4421], ["Ge", 0.761, 0.2216, 0.4328], ["Si", 0.5299, 0.5103, 0.4347], ["Ge", 0.7474, 0.7187, 0.4346], ["Si", 0.134, 0.3681, 0.3867], ["Ge", 0.3926, 0.1122, 0.3955], ["Si", 0.1187, 0.8733, 0.3871], ["Ge", 0.3955, 0.6141, 0.387], ["Si", 0.6331, 0.3715, 0.3923], ["Ge", 0.8915, 0.119, 0.3836], ["Si", 0.6293, 0.8699, 0.3933], ["Ge", 0.8886, 0.6165, 0.3876], ["Si", 0.0067, 0.2538, 0.3432], ["Ge", 0.2527, 0.0014, 0.3472], ["Si", 0.0006, 0.7501, 0.3441], ["Ge", 0.2543, 0.4992, 0.3444], ["Si", 0.5047, 0.2475, 0.3486], ["Ge", 0.7463, 0.9965, 0.3459], ["Si", 0.5079, 0.7527, 0.346], ["Ge", 0.7493, 0.4973, 0.3459], ["Si", 0.1223, 0.125, 0.3014], ["Ge", 0.3778, 0.375, 0.3014], ["Si", 0.1223, 0.625, 0.3014], ["Ge", 0.3778, 0.875, 0.3014], ["Si", 0.6223, 0.125, 0.3014], ["Ge", 0.8778, 0.375, 0.3014], ["Si", 0.6223, 0.625, 0.3014], ["Ge", 0.8778, 0.875, 0.3014], ["Si", 0.0027, 0.0, 0.2583], ["Ge", 0.2472, 0.25, 0.2583], ["Si", 0.0027, 0.5, 0.2583], ["Ge", 0.2472, 0.75, 0.2583], ["Si", 0.5027, 0.0, 0.2583], ["Ge", 0.7472, 0.25, 0.2583], ["Si", 0.5027, 0.5, 0.2583], ["Ge", 0.7472, 0.75, 0.2583], ["Si", 0.1223, 0.375, 0.2153], ["Ge", 0.3778, 0.125, 0.2153], ["Si", 0.1223, 0.875, 0.2153], ["Ge", 0.3778, 0.625, 0.2153], ["Si", 0.6223, 0.375, 0.2153], ["Ge", 0.8778, 0.125, 0.2153], ["Si", 0.6223, 0.875, 0.2153], ["Ge", 0.8778, 0.625, 0.2153], ["Si", 0.0027, 0.25, 0.1722], ["Ge", 0.2472, 0.0, 0.1722], ["Si", 0.0027, 0.75, 0.1722], ["Ge", 0.2472, 0.5, 0.1722], ["Si", 0.5027, 0.25, 0.1722], ["Ge", 0.7472, 0.0, 0.1722], ["Si", 0.5027, 0.75, 0.1722], ["Ge", 0.7472, 0.5, 0.1722], ["Si", 0.1223, 0.125, 0.1292], ["Ge", 0.3778, 0.375, 0.1292], ["Si", 0.1223, 0.625, 0.1292], ["Ge", 0.3778, 0.875, 0.1292], ["Si", 0.6223, 0.125, 0.1292], ["Ge", 0.8778, 0.375, 0.1292], ["Si", 0.6223, 0.625, 0.1292], ["Ge", 0.8778, 0.875, 0.1292], ["Si", 0.0007, 0.002, 0.0855], ["Ge", 0.2395, 0.2611, 0.0851], ["Si", 0.0, 0.5039, 0.085], ["Ge", 0.2497, 0.7521, 0.0866], ["Si", 0.5004, 0.0009, 0.0857], ["Ge", 0.7469, 0.2501, 0.0848], ["Si", 0.4962, 0.5038, 0.0864], ["Ge", 0.7492, 0.7533, 0.0855], ["Si", 0.1086, 0.3817, 0.0381], ["Ge", 0.3764, 0.1366, 0.0466], ["Si", 0.1299, 0.8814, 0.0448], ["Ge", 0.3794, 0.6342, 0.042], ["Si", 0.6087, 0.3737, 0.0447], ["Ge", 0.883, 0.1294, 0.0409], ["Si", 0.6224, 0.8754, 0.0422], ["Ge", 0.8903, 0.6408, 0.0413], ["Si", 0.012, 0.233, 0.9929], ["Ge", 0.2333, 0.0348, 0.0035], ["Si", 0.03, 0.7593, 0.9975], ["Ge", 0.2298, 0.5299, 0.9988], ["Si", 0.51, 0.23, 0.9996], ["Ge", 0.7316, 0.0227, 0.0001], ["Si", 0.524, 0.735, 0.9989], ["Ge", 0.7331, 0.5175, 0.0105], ["Al", 0.4561, 0.4352, 0.5242], ["Al", 0.1643, 0.5048, 0.5579], ["O", 0.0613, 0.8503, 0.524], ["Al", 0.6614, 0.5694, 0.929], ["O", 0.6776, 0.6361, 0.83], ["O", 0.981, 0.444, 0.4655], ["O", 0.1352, 0.6463, 0.5375], ["O", 0.62, 0.7826, 0.5463], ["Al", 0.6418, 0.7046, 0.7211], ["Al", 0.5908, 0.9631, 0.7261], ["Hf", 0.41, 0.0391, 0.7907], ["O", 0.2381, 0.9867, 0.7866], ["O", 0.087, 0.5268, 0.6995], ["O", 0.7517, 0.003, 0.9465], ["O", 0.3048, 0.8509, 0.8922], ["O", 0.5055, 0.9786, 0.5805], ["O", 0.2668, 0.2635, 0.4829], ["O", 0.6528, 0.1112, 0.4482], ["Al", 0.0237, 0.7537, 0.8096], ["Hf", 0.2426, 0.7936, 0.5233], ["Hf", 0.8802, 0.3995, 0.9106], ["O", 0.703, 0.1702, 0.609], ["Hf", 0.954, 0.387, 0.7168], ["Hf", 0.2039, 0.9719, 0.852], ["O", 0.1788, 0.0298, 0.7014], ["O", 0.846, 0.2085, 0.4872], ["Hf", 0.9078, 0.3637, 0.5136], ["Al", 0.3647, 0.5065, 0.9082], ["O", 0.3653, 0.1585, 0.6534], ["Hf", 0.4439, 0.1976, 0.8954], ["Al", 0.8799, 0.7993, 0.637], ["Al", 0.9206, 0.8407, 0.735], ["O", 0.6858, 0.3728, 0.8147], ["Hf", 0.5685, 0.4879, 0.8472], ["Al", 0.1435, 0.4526, 0.6551], ["O", 0.4945, 0.3197, 0.7168], ["O", 0.5308, 0.5712, 0.5345], ["O", 0.1168, 0.107, 0.447], ["Al", 0.4099, 0.3095, 0.6657], ["O", 0.9508, 0.0139, 0.7352], ["O", 0.2859, 0.3997, 0.6604], ["Hf", 0.1222, 0.1053, 0.7593], ["Al", 0.0578, 0.9878, 0.6661], ["O", 0.7083, 0.4632, 0.8879], ["O", 0.4576, 0.44, 0.7909], ["Al", 0.844, 0.1037, 0.7026], ["Al", 0.4017, 0.9101, 0.9298], ["O", 0.28, 0.1953, 0.5701], ["O", 0.4393, 0.0219, 0.7272], ["O", 0.8321, 0.651, 0.6389], ["O", 0.9716, 0.8495, 0.6788], ["O", 0.1362, 0.615, 0.443], ["O", 0.4005, 0.8701, 0.8234], ["O", 0.762, 0.4671, 0.9596], ["Al", 0.5029, 0.6918, 0.5664], ["O", 0.9674, 0.8283, 0.5919], ["O", 0.8667, 0.9363, 0.8804], ["O", 0.5304, 0.1894, 0.7959], ["Al", 0.3023, 0.7328, 0.8546], ["O", 0.631, 0.5736, 0.6904], ["O", 0.772, 0.0979, 0.8316], ["O", 0.9714, 0.8603, 0.9681], ["O", 0.8976, 0.5996, 0.5536], ["O", 0.0479, 0.0685, 0.8175], ["O", 0.5781, 0.8324, 0.6938], ["Hf", 0.9052, 0.4859, 0.6105], ["Al", 0.403, 0.5849, 0.7781], ["O", 0.0031, 0.7503, 0.8949], ["Hf", 0.7176, 0.6074, 0.5237], ["O", 0.5397, 0.3265, 0.5505], ["O", 0.1229, 0.1413, 0.9851], ["O", 0.3592, 0.7419, 0.5648], ["O", 0.1234, 0.6627, 0.9714], ["O", 0.8035, 0.7281, 0.4861], ["Al", 0.6668, 0.218, 0.8238], ["O", 0.908, 0.8643, 0.8055], ["O", 0.0052, 0.4849, 0.7714], ["O", 0.9425, 0.2742, 0.9515], ["O", 0.6271, 0.6113, 0.4535], ["O", 0.5274, 0.6797, 0.76], ["O", 0.9576, 0.0636, 0.5555], ["Hf", 0.8122, 0.7482, 0.8652], ["O", 0.0092, 0.5084, 0.9172], ["O", 0.5504, 0.3571, 0.6437], ["O", 0.6156, 0.1945, 0.8767], ["O", 0.7792, 0.7689, 0.7346], ["O", 0.4702, 0.7972, 0.9587], ["O", 0.3053, 0.4392, 0.5444], ["Al", 0.0991, 0.6331, 0.9134], ["O", 0.7025, 0.0446, 0.7052], ["O", 0.3071, 0.1979, 0.7673], ["O", 0.7462, 0.8955, 0.626], ["O", 0.6585, 0.8606, 0.8592], ["Al", 0.5964, 0.9374, 0.535], ["O", 0.1401, 0.9966, 0.6186], ["O", 0.5566, 0.6961, 0.6202], ["O", 0.4599, 0.4381, 0.4699], ["O", 0.4252, 0.6424, 0.8314], ["Hf", 0.8528, 0.4808, 0.8066], ["O", 0.0457, 0.2538, 0.739], ["Hf", 0.8169, 0.0487, 0.6], ["O", 0.3386, 0.1015, 0.8547], ["O", 0.6991, 0.5285, 0.5862], ["O", 0.4521, 0.2506, 0.9543], ["Al", 0.8655, 0.0559, 0.5084], ["O", 0.9962, 0.377, 0.654], ["O", 0.7906, 0.4551, 0.744], ["Al", 0.4351, 0.2958, 0.7674], ["Al", 0.3361, 0.036, 0.6867], ["Al", 0.9938, 0.724, 0.5475], ["Al", 0.2307, 0.2947, 0.533], ["O", 0.2983, 0.47, 0.9552], ["Al", 0.0742, 0.9541, 0.5683], ["Hf", 0.3266, 0.0476, 0.5959], ["O", 0.9228, 0.9758, 0.4668], ["O", 0.8097, 0.2597, 0.7066], ["Hf", 0.6584, 0.3389, 0.5933], ["O", 0.5206, 0.9603, 0.488], ["O", 0.923, 0.6381, 0.8291], ["Hf", 0.6858, 0.0178, 0.8906], ["O", 0.9221, 0.074, 0.6533], ["O", 0.4205, 0.3772, 0.8778], ["O", 0.0868, 0.3713, 0.5395], ["O", 0.6182, 0.6242, 0.9847], ["O", 0.0371, 0.7348, 0.7553], ["O", 0.8528, 0.3471, 0.5747], ["Al", 0.9885, 0.898, 0.9157], ["O", 0.247, 0.6106, 0.8892], ["O", 0.7563, 0.448, 0.5033], ["Hf", 0.6689, 0.3848, 0.7004], ["O", 0.2366, 0.9581, 0.5507], ["O", 0.0954, 0.9958, 0.8979], ["O", 0.0995, 0.524, 0.6076], ["O", 0.5101, 0.0148, 0.9096], ["O", 0.5816, 0.9369, 0.7797], ["O", 0.2575, 0.5985, 0.764], ["O", 0.7554, 0.69, 0.9163], ["O", 0.9077, 0.3709, 0.8502], ["O", 0.3106, 0.0026, 0.9587], ["Hf", 0.5554, 0.7862, 0.8131], ["Al", 0.1111, 0.5914, 0.7475], ["Hf", 0.5553, 0.8712, 0.6329], ["O", 0.1635, 0.7886, 0.8322], ["Al", 0.6806, 0.5892, 0.6374], ["O", 0.6242, 0.142, 0.9965], ["O", 0.7645, 0.4328, 0.6496], ["O", 0.3869, 0.9309, 0.6483], ["Al", 0.9053, 0.0087, 0.8291], ["O", 0.3049, 0.7893, 0.4673], ["O", 0.5126, 0.5702, 0.9064], ["O", 0.7401, 0.0088, 0.5386]]}, "structure_after_r2scan": {"lattice_angstrom": [[11.106, 0.0, 0.0], [0.0, 11.106, 0.0], [0.0, 0.0, 32.245]], "sites_fractional": [["Si", 0.0089, 0.0114, 0.4286], ["Ge", 0.2256, 0.2142, 0.4328], ["Si", 0.0336, 0.5092, 0.4261], ["Ge", 0.2364, 0.7227, 0.4212], ["Si", 0.5382, 0.0094, 0.4386], ["Ge", 0.7525, 0.2185, 0.4305], ["Si", 0.5285, 0.511, 0.4339], ["Ge", 0.7529, 0.7177, 0.4372], ["Si", 0.1312, 0.3636, 0.3869], ["Ge", 0.3869, 0.1122, 0.3946], ["Si", 0.1164, 0.8703, 0.3872], ["Ge", 0.3939, 0.615, 0.3866], ["Si", 0.6312, 0.3716, 0.3919], ["Ge", 0.8877, 0.1204, 0.3822], ["Si", 0.6304, 0.867, 0.3939], ["Ge", 0.8864, 0.6163, 0.3874], ["Si", 0.0051, 0.2532, 0.3424], ["Ge", 0.2496, 0.999, 0.3467], ["Si", 0.9989, 0.7495, 0.3436], ["Ge", 0.2522, 0.4965, 0.3445], ["Si", 0.5023, 0.247, 0.3481], ["Ge", 0.7448, 0.9942, 0.3453], ["Si", 0.5078, 0.7516, 0.3455], ["Ge", 0.7475, 0.4966, 0.3454], ["Si", 0.1223, 0.125, 0.3014], ["Ge", 0.3778, 0.375, 0.3014], ["Si", 0.1223, 0.625, 0.3014], ["Ge", 0.3778, 0.875, 0.3014], ["Si", 0.6223, 0.125, 0.3014], ["Ge", 0.8778, 0.375, 0.3014], ["Si", 0.6223, 0.625, 0.3014], ["Ge", 0.8778, 0.875, 0.3014], ["Si", 0.0027, 0.0, 0.2583], ["Ge", 0.2472, 0.25, 0.2583], ["Si", 0.0027, 0.5, 0.2583], ["Ge", 0.2472, 0.75, 0.2583], ["Si", 0.5027, 0.0, 0.2583], ["Ge", 0.7472, 0.25, 0.2583], ["Si", 0.5027, 0.5, 0.2583], ["Ge", 0.7472, 0.75, 0.2583], ["Si", 0.1223, 0.375, 0.2153], ["Ge", 0.3778, 0.125, 0.2153], ["Si", 0.1223, 0.875, 0.2153], ["Ge", 0.3778, 0.625, 0.2153], ["Si", 0.6223, 0.375, 0.2153], ["Ge", 0.8778, 0.125, 0.2153], ["Si", 0.6223, 0.875, 0.2153], ["Ge", 0.8778, 0.625, 0.2153], ["Si", 0.0027, 0.25, 0.1722], ["Ge", 0.2472, 0.0, 0.1722], ["Si", 0.0027, 0.75, 0.1722], ["Ge", 0.2472, 0.5, 0.1722], ["Si", 0.5027, 0.25, 0.1722], ["Ge", 0.7472, 0.0, 0.1722], ["Si", 0.5027, 0.75, 0.1722], ["Ge", 0.7472, 0.5, 0.1722], ["Si", 0.1223, 0.125, 0.1292], ["Ge", 0.3778, 0.375, 0.1292], ["Si", 0.1223, 0.625, 0.1292], ["Ge", 0.3778, 0.875, 0.1292], ["Si", 0.6223, 0.125, 0.1292], ["Ge", 0.8778, 0.375, 0.1292], ["Si", 0.6223, 0.625, 0.1292], ["Ge", 0.8778, 0.875, 0.1292], ["Si", 0.9998, 0.0022, 0.0849], ["Ge", 0.238, 0.2611, 0.085], ["Si", 0.9961, 0.5052, 0.085], ["Ge", 0.2468, 0.7548, 0.0864], ["Si", 0.4973, 0.0019, 0.0855], ["Ge", 0.745, 0.2507, 0.0846], ["Si", 0.4935, 0.504, 0.0866], ["Ge", 0.7462, 0.755, 0.0855], ["Si", 0.1015, 0.3793, 0.0382], ["Ge", 0.372, 0.135, 0.0448], ["Si", 0.1279, 0.882, 0.0425], ["Ge", 0.3717, 0.6311, 0.042], ["Si", 0.6057, 0.3748, 0.0442], ["Ge", 0.8769, 0.1256, 0.0398], ["Si", 0.6156, 0.8732, 0.0415], ["Ge", 0.8838, 0.6408, 0.0406], ["Si", 0.0043, 0.2328, 0.9927], ["Ge", 0.2283, 0.0376, 0.9996], ["Si", 0.0223, 0.7574, 0.9972], ["Ge", 0.2208, 0.5248, 0.9991], ["Si", 0.509, 0.2304, 0.9994], ["Ge", 0.7237, 0.0183, 0.999], ["Si", 0.5121, 0.733, 0.999], ["Ge", 0.7254, 0.5201, 0.0097], ["Al", 0.4332, 0.4248, 0.5207], ["Al", 0.1402, 0.4964, 0.5548], ["O", 0.0387, 0.8389, 0.5171], ["Al", 0.6418, 0.5598, 0.9281], ["O", 0.6646, 0.6162, 0.8271], ["O", 0.9652, 0.4454, 0.464], ["O", 0.1021, 0.6311, 0.5308], ["O", 0.5971, 0.7699, 0.5392], ["Al", 0.6206, 0.6886, 0.7185], ["Al", 0.569, 0.9472, 0.7236], ["Hf", 0.3925, 0.0219, 0.7894], ["O", 0.2212, 0.9713, 0.7846], ["O", 0.0669, 0.513, 0.6973], ["O", 0.7363, 0.9977, 0.9448], ["O", 0.2854, 0.8402, 0.8915], ["O", 0.4826, 0.96, 0.5769], ["O", 0.2619, 0.2594, 0.4826], ["O", 0.6447, 0.1088, 0.4456], ["Al", 0.0067, 0.7453, 0.8063], ["Hf", 0.2158, 0.7759, 0.521], ["Hf", 0.8628, 0.3947, 0.9105], ["O", 0.6795, 0.1539, 0.6047], ["Hf", 0.9325, 0.3734, 0.7151], ["Hf", 0.1855, 0.961, 0.8504], ["O", 0.1577, 0.0155, 0.6985], ["O", 0.8333, 0.2057, 0.4845], ["Hf", 0.8881, 0.3641, 0.5119], ["Al", 0.3459, 0.4955, 0.9074], ["O", 0.3426, 0.1445, 0.6515], ["Hf", 0.4235, 0.1814, 0.8969], ["Al", 0.858, 0.7841, 0.6294], ["Al", 0.9014, 0.8228, 0.7271], ["O", 0.6633, 0.359, 0.8139], ["Hf", 0.5483, 0.4718, 0.8472], ["Al", 0.1219, 0.4397, 0.6525], ["O", 0.4721, 0.3057, 0.7142], ["O", 0.508, 0.5597, 0.5324], ["O", 0.1101, 0.1039, 0.4464], ["Al", 0.3876, 0.2949, 0.6633], ["O", 0.9293, 0.9928, 0.729], ["O", 0.2639, 0.3857, 0.6578], ["Hf", 0.109, 0.0941, 0.7569], ["Al", 0.0341, 0.9741, 0.6636], ["O", 0.6823, 0.4458, 0.8888], ["O", 0.4344, 0.4242, 0.7894], ["Al", 0.8209, 0.0878, 0.6988], ["Al", 0.3832, 0.9026, 0.9282], ["O", 0.2575, 0.1796, 0.5682], ["O", 0.418, 0.0062, 0.7252], ["O", 0.8091, 0.6366, 0.634], ["O", 0.9506, 0.8312, 0.6718], ["O", 0.1318, 0.6095, 0.4409], ["O", 0.3853, 0.8547, 0.8228], ["O", 0.7494, 0.4651, 0.9589], ["Al", 0.4788, 0.684, 0.5622], ["O", 0.935, 0.8125, 0.5825], ["O", 0.8493, 0.9298, 0.8802], ["O", 0.5116, 0.1738, 0.7924], ["Al", 0.2851, 0.7221, 0.8533], ["O", 0.6088, 0.5602, 0.6866], ["O", 0.7544, 0.0883, 0.8303], ["O", 0.9591, 0.8554, 0.9676], ["O", 0.8785, 0.5701, 0.5493], ["O", 0.0301, 0.0581, 0.8144], ["O", 0.5562, 0.8163, 0.6914], ["Hf", 0.8845, 0.4702, 0.6082], ["Al", 0.3821, 0.57, 0.7769], ["O", 0.986, 0.7438, 0.8944], ["Hf", 0.6947, 0.5909, 0.5226], ["O", 0.5166, 0.3153, 0.5469], ["O", 0.1164, 0.1439, 0.9827], ["O", 0.3315, 0.7235, 0.5628], ["O", 0.1115, 0.6592, 0.9705], ["O", 0.8152, 0.7117, 0.4908], ["Al", 0.6448, 0.2044, 0.8222], ["O", 0.8909, 0.8538, 0.8076], ["O", 0.9801, 0.4757, 0.7684], ["O", 0.9315, 0.2721, 0.9514], ["O", 0.6258, 0.6131, 0.4542], ["O", 0.5091, 0.6626, 0.7583], ["O", 0.9378, 0.0527, 0.5518], ["Hf", 0.8019, 0.7396, 0.8634], ["O", 0.9912, 0.5039, 0.9163], ["O", 0.5277, 0.3407, 0.6406], ["O", 0.5908, 0.1793, 0.8742], ["O", 0.7602, 0.7521, 0.731], ["O", 0.4482, 0.7953, 0.9602], ["O", 0.2834, 0.4308, 0.5424], ["Al", 0.0829, 0.6273, 0.9131], ["O", 0.6787, 0.0283, 0.7009], ["O", 0.2852, 0.1838, 0.7646], ["O", 0.7245, 0.8827, 0.6215], ["O", 0.6446, 0.848, 0.8562], ["Al", 0.5759, 0.9271, 0.5313], ["O", 0.1127, 0.977, 0.6153], ["O", 0.5383, 0.6878, 0.6156], ["O", 0.4492, 0.4383, 0.4666], ["O", 0.4072, 0.6288, 0.8299], ["Hf", 0.8268, 0.4758, 0.8046], ["O", 0.0236, 0.2386, 0.7365], ["Hf", 0.7974, 0.0361, 0.5959], ["O", 0.3221, 0.0878, 0.8527], ["O", 0.6746, 0.5134, 0.583], ["O", 0.4502, 0.2477, 0.954], ["Al", 0.847, 0.0508, 0.5049], ["O", 0.9753, 0.3636, 0.6522], ["O", 0.7658, 0.4402, 0.7415], ["Al", 0.4143, 0.2813, 0.7653], ["Al", 0.3153, 0.0214, 0.6844], ["Al", 0.9524, 0.7099, 0.5322], ["Al", 0.2118, 0.284, 0.5322], ["O", 0.2808, 0.4614, 0.9547], ["Al", 0.0479, 0.9348, 0.5637], ["Hf", 0.2991, 0.0295, 0.5933], ["O", 0.9081, 0.975, 0.4628], ["O", 0.7878, 0.2443, 0.7036], ["Hf", 0.6344, 0.3236, 0.59], ["O", 0.5058, 0.9591, 0.484], ["O", 0.9083, 0.6291, 0.8265], ["Hf", 0.6691, 0.0062, 0.8886], ["O", 0.8994, 0.0611, 0.6498], ["O", 0.4011, 0.3636, 0.8778], ["O", 0.067, 0.3587, 0.5373], ["O", 0.6056, 0.623, 0.9832], ["O", 0.0168, 0.7252, 0.7516], ["O", 0.8289, 0.3334, 0.5719], ["Al", 0.9711, 0.8915, 0.9151], ["O", 0.2293, 0.601, 0.8881], ["O", 0.7301, 0.4352, 0.4991], ["Hf", 0.6474, 0.3701, 0.6972], ["O", 0.2116, 0.9407, 0.5482], ["O", 0.0763, 0.989, 0.8957], ["O", 0.078, 0.511, 0.6051], ["O", 0.4953, 0.9995, 0.9072], ["O", 0.5623, 0.918, 0.777], ["O", 0.236, 0.5862, 0.7626], ["O", 0.7376, 0.6762, 0.9128], ["O", 0.8846, 0.372, 0.8492], ["O", 0.3012, 0.0174, 0.9518], ["Hf", 0.5398, 0.7692, 0.8117], ["Al", 0.0899, 0.5787, 0.7452], ["Hf", 0.5349, 0.8604, 0.6308], ["O", 0.1464, 0.7777, 0.8301], ["Al", 0.6576, 0.5758, 0.6338], ["O", 0.6241, 0.1442, 0.9954], ["O", 0.7413, 0.4182, 0.6463], ["O", 0.3652, 0.9177, 0.6457], ["Al", 0.8888, 0.9997, 0.8288], ["O", 0.295, 0.7813, 0.4677], ["O", 0.4923, 0.5618, 0.9056], ["O", 0.7207, 0.9985, 0.5343]]}, "definitions": "The barrier for holes is the channel's valence edge less the insulator's, and that for electrons is the insulator's conduction edge less the channel's. By our own rule, the glass's valence edge passes over one filled level for every 20 anions, which in oxides usually puts it 0.2 to 0.7 eV under the highest, and with nitrogen can put it further. Its conduction edge passes over up to as many empty levels that are spread over fewer than ten atoms.", "run_times": ["r²SCAN and HSE06 on the channel's crystal in our DFT code (8 atoms): 40 s on 16 vCPUs (AMD EPYC).", "melt, quench and vibrations of the glass with PET-MAD, 6 runs (108 atoms): 1,012 to 2,528 s each on 4 vCPUs (AMD EPYC, Intel Xeon).", "r²SCAN relaxation of the glass in our DFT code, 6 runs (108 atoms): 90 to 277 s each on 16 vCPUs (AMD EPYC, Intel Xeon).", "levels of the glass in our DFT code, once with HSE06 and twice with dielectric-dependent PBE0, 6 runs (108 atoms): 257 to 540 s each on 16 vCPUs (AMD EPYC, Intel Xeon).", "melt and quench of the insulator on the channel with PET-MAD, 10 runs (239 atoms): 541 to 3,159 s each on 16 vCPUs (AMD EPYC, Intel Xeon).", "r²SCAN relaxation of the stack in our DFT code, 10 runs (239 atoms): 146 to 323 s each on 16 vCPUs (AMD EPYC, Intel Xeon)."]}